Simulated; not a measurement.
{"formula": "PaCuPO", "space_group": "P4/nmm", "property": "Bader charges", "method": {"name": "r²SCAN, with Bader's analysis of the density", "program": "our DFT code", "known_error": "In our tests on over 100 crystals, our DFT code's and VASP's mean charges of an element differed by 0.01 e in the median, and by about 0.3 e at most, in perchlorates, where our DFT code's match a calculation with all the electrons."}, "notes": ["A Bader charge is not an oxidation state: in a salt it's usually smaller, and in an alloy it also counts how the atoms share the space.", "Our own script averages the atoms' charges, and gives any maximum of the density on a bond between two like atoms of a non-metal or metalloid to those atoms.", "Electrons between the atoms, as in an electride, count as an atom's unless the density has a maximum there.", "The values leave out spin–orbit coupling.", "The remaining notes are on the crystal's structure and ground state.", "Few compounds of Pa have been made, so a missing competing phase is likelier than usual.", "A partly filled 5f shell has several states in r²SCAN, and a calculation can end in one that is up to 0.1 eV per atom above the lowest, with another gap and another ranking of the magnetic orders. In our tests, r²SCAN's volumes for metals with moments on uranium, plutonium or americium ran from 6% too small to 15% too large.", "The ground state's moments on protactinium are the spins alone, without the orbital moments that spin–orbit coupling brings. The real moments on protactinium, and their order, may be quite different, and in many such metals they vanish.", "DFT can miss strong correlation in the 5f bands of protactinium, so the real states at the Fermi level may be quite different.", "r²SCAN can give a metal moments that are too large, or that the real one lacks, and can choose the wrong order."], "caution": "The crystal's structure or ground state is in some doubt; see the notes after the results.", "structure": {"origin_choice": 2, "cell": {"a": 3.779, "c": 8.288}, "sites": [["Pa", "2c", 0.25, 0.25, 0.3336], ["Cu", "2a", 0.75, 0.25, 0], ["P", "2c", 0.25, 0.25, 0.8253], ["O", "2b", 0.75, 0.25, 0.5]], "relaxed_in": "r²SCAN", "starting_structure": "a calculated one from the Alexandria database"}, "values": {"mean_charges_e": {"Pa": 2.3, "Cu": 0.19, "P": -1.18, "O": -1.31}, "mean_basin_volumes_Å3": {"Pa": 17.6, "Cu": 11.7, "P": 19.2, "O": 10.7}}, "ground_state": {"method": "r²SCAN", "program": "our DFT code", "energy_above_hull_meV_per_atom": 0, "magnetic_order": "ferromagnetic"}, "notes_on_the_results": {"notes": ["The remaining notes are on the crystal's structure and ground state.", "Spin–orbit coupling takes the ground state's density of states at the Fermi level from 0.48 to 0.65 per eV per atom. So large a change may come from a sharp peak, and is then unreliable."]}, "run_times": {"this_property": ["Our DFT code, r²SCAN single point with Bader charges (8 atoms, 784 k-points, spin-polarised): 2.9 min on 4 vCPUs (Intel Xeon)."]}}